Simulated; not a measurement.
{"series": "Selective deposition: a molecule's loss from a layer of AcOH [acetic acid] on bare C54-TiSi₂(001), by each co-reactant", "what_changes": "the co-reactant", "about": "These values are gathered from the members' own records, and the series may have further members that aren't given here. A pair of members is compared in the methods that have both. The methods disagree on it if two put it in opposite orders, each by more than any stated margin, and it's otherwise too close to tell if one is within that margin. Signs are counted likewise. A percentage is null where the mean size is within the margin. Agreement between methods doesn't show that they're right.", "quantities": [{"quantity": "the energy of the fastest reaction's top, from the reactants, in eV", "methods_and_checks": ["Each member is the first loss from one small, full layer, of a molecule from its better-held half (or of the nearest pairs, for a disulfide). A molecule's going back as it came is left out of the losses by heat. Which sorts were searched depends on what lies near those molecules, such as a proton of the face's, so a difference between members may be their packings' doing. A lower path, or another reaction altogether, may exist. Plane-wave PAW DFT on slabs in the DFT code. Learned potentials proposed the structures, r²SCAN+rVV10 converged them, and any other method is a single point on those. Energies have no zero-point terms. The fastest of the searched reactions is taken for each member, by transition-state theory at 250 °C and 10 Pa, so its sort can change along the series. No rate can exceed the gas's collisions with a site. A star marks what is bound to the surface, and an amorphous face is one small patch, whose sites may not be typical. A product can fall back until its by-product leaves, or until a further step uses it up, which is assumed to take a second. An H atom that splits off an arriving molecule on a metal is assumed not to return. This method's transition states missed our check against measurements: r²SCAN+rVV10 put 18 of 19, mostly of small molecules on silicon and metals, lower against the gas than experiments do, and was off by 0.38 eV on average (76% of their mean size, or 3.7 decades in a rate at 250 °C), and rev-vdW-DF2 by 0.30 eV (59%). A second check judged r²SCAN+rVV10's mean errors by pass marks that we fixed beforehand. Its measurements are mostly of small molecules, and its desorptions mostly of weakly bound ones, near 200 K. The 55 free-energy barriers to desorption from metals were 22% off, mostly too high, which passes, but is no better than guessing one value for all (rev-vdW-DF2 was 30% off, mostly too low, and misses). Without Au and Ag r²SCAN+rVV10's error is 32%, which would miss. The 31 on bare oxides and graphite were 18% off, which passes (rev-vdW-DF2 was 29% off, and misses). The 20 prefactors of desorption were 1.5 decades off, mostly too high, which only just passes, but is no better than guessing one value for all. The 16 free-energy barriers to a first reaction on metals were 26% off, mostly too low, which misses (rev-vdW-DF2 was 26% off, mostly too low, and misses). The 14 free-energy barriers to a layer's decomposition on metals were 51% off, mostly too high, which misses, and is no better than guessing one value for all (rev-vdW-DF2 was 50% off, and misses). The worst was four times too high, in a perfect layer that left its fragments no free site, and 3 more layers gave no value. The 10 chances that a precursor reacts at a collision were 4.2 decades off, too high in 8, which misses, and is no better than guessing one value for all (rev-vdW-DF2 was 4.0 decades off, too high in 8, and misses). About half of those references are our estimates from the dose that saturates a face, whereas the calculation is for its best site. The 12 chances that H₂ or CH₄ reacts at a collision with a metal were 1.6 decades off, too high in 12, which passes (rev-vdW-DF2 was 1.0 decades off, too high in 10, and passes). The 43 full layers' densities were 27% off, which misses. On metals the outcome was right for 42 of 43 molecules that react on heating, and 18 of 27 that leave whole, which misses. Another 5 of its slowest cases hadn't ended. No rate was checked for a precursor of Mo, Ru or Hf, on a native oxide, or for any precursor on a layer. These are calculated steps on ideal slabs, and no forecast of whether or where a film grows, even where the methods agree. A rule that we built on such steps called 22 of 50 published cases of selective deposition rightly (44%), where always saying “no selectivity” gets 25."], "members": [{"member": "H₂ [hydrogen]", "note": "C₂H₃O₂* + H₂ → AcOH + H*. One of its bonds parts where no saddle was located, so its saddle is that of another stage. In r²SCAN+rVV10 its products lie 0.76 eV above that top, which can matter more to its rate. The layer is crowded, in that its weakest molecule gains 0.3 eV less than a lone one in r²SCAN+rVV10. Any one molecule's loss can relieve that, so a fast loss may only thin the layer. ", "r²SCAN+rVV10": 0.83, "rev-vdW-DF2": 0.79, "optB88-vdW": 0.83}, {"member": "H₂O [water]", "note": "C₂H₃O₂* + H₂O → AcOH + OH*. In r²SCAN+rVV10 its products lie 1.18 eV above that top, which can matter more to its rate. The face has rearranged under the bound molecule, in that 1 of its Ti–H bonds parted. The binding includes that, and no barrier to it was searched for. The layer is crowded, in that its weakest molecule gains 0.3 eV less than a lone one in r²SCAN+rVV10. Any one molecule's loss can relieve that, so a fast loss may only thin the layer.", "r²SCAN+rVV10": -0.17, "rev-vdW-DF2": -0.1, "optB88-vdW": -0.15}], "agreement": {"margin": 0.03, "all methods": {"on_each_member's_sign": {"agree": 2, "disagree": 0}, "on_each_pair's_order": {"agree": 1, "disagree": 0}}, "rev-vdW-DF2 against r²SCAN+rVV10": {"on_each_member's_sign": {"agree": 2, "disagree": 0}, "on_each_pair's_order": {"agree": 1, "disagree": 0}, "mean_difference": 0.015, "mean_absolute_difference_as_percent_of_the_mean_size": 11.0, "mean_absolute_difference_in_changes_between_members_as_percent_of_their_mean_size": 11.0}, "optB88-vdW against r²SCAN+rVV10": {"on_each_member's_sign": {"agree": 2, "disagree": 0}, "on_each_pair's_order": {"agree": 1, "disagree": 0}, "mean_difference": 0.01, "mean_absolute_difference_as_percent_of_the_mean_size": 2.0, "mean_absolute_difference_in_changes_between_members_as_percent_of_their_mean_size": 2.0}}}, {"quantity": "the fastest reaction's barrier from the bound molecule, in eV", "methods_and_checks": ["Each member is the first loss from one small, full layer, of a molecule from its better-held half (or of the nearest pairs, for a disulfide). A molecule's going back as it came is left out of the losses by heat. Which sorts were searched depends on what lies near those molecules, such as a proton of the face's, so a difference between members may be their packings' doing. A lower path, or another reaction altogether, may exist. Plane-wave PAW DFT on slabs in the DFT code. Learned potentials proposed the structures, r²SCAN+rVV10 converged them, and any other method is a single point on those. Energies have no zero-point terms. The fastest of the searched reactions is taken for each member, by transition-state theory at 250 °C and 10 Pa, so its sort can change along the series. No rate can exceed the gas's collisions with a site. A star marks what is bound to the surface, and an amorphous face is one small patch, whose sites may not be typical. A product can fall back until its by-product leaves, or until a further step uses it up, which is assumed to take a second. An H atom that splits off an arriving molecule on a metal is assumed not to return. This method's transition states missed our check against measurements: r²SCAN+rVV10 put 18 of 19, mostly of small molecules on silicon and metals, lower against the gas than experiments do, and was off by 0.38 eV on average (76% of their mean size, or 3.7 decades in a rate at 250 °C), and rev-vdW-DF2 by 0.30 eV (59%). A second check judged r²SCAN+rVV10's mean errors by pass marks that we fixed beforehand. Its measurements are mostly of small molecules, and its desorptions mostly of weakly bound ones, near 200 K. The 55 free-energy barriers to desorption from metals were 22% off, mostly too high, which passes, but is no better than guessing one value for all (rev-vdW-DF2 was 30% off, mostly too low, and misses). Without Au and Ag r²SCAN+rVV10's error is 32%, which would miss. The 31 on bare oxides and graphite were 18% off, which passes (rev-vdW-DF2 was 29% off, and misses). The 20 prefactors of desorption were 1.5 decades off, mostly too high, which only just passes, but is no better than guessing one value for all. The 16 free-energy barriers to a first reaction on metals were 26% off, mostly too low, which misses (rev-vdW-DF2 was 26% off, mostly too low, and misses). The 14 free-energy barriers to a layer's decomposition on metals were 51% off, mostly too high, which misses, and is no better than guessing one value for all (rev-vdW-DF2 was 50% off, and misses). The worst was four times too high, in a perfect layer that left its fragments no free site, and 3 more layers gave no value. The 10 chances that a precursor reacts at a collision were 4.2 decades off, too high in 8, which misses, and is no better than guessing one value for all (rev-vdW-DF2 was 4.0 decades off, too high in 8, and misses). About half of those references are our estimates from the dose that saturates a face, whereas the calculation is for its best site. The 12 chances that H₂ or CH₄ reacts at a collision with a metal were 1.6 decades off, too high in 12, which passes (rev-vdW-DF2 was 1.0 decades off, too high in 10, and passes). The 43 full layers' densities were 27% off, which misses. On metals the outcome was right for 42 of 43 molecules that react on heating, and 18 of 27 that leave whole, which misses. Another 5 of its slowest cases hadn't ended. No rate was checked for a precursor of Mo, Ru or Hf, on a native oxide, or for any precursor on a layer. These are calculated steps on ideal slabs, and no forecast of whether or where a film grows, even where the methods agree. A rule that we built on such steps called 22 of 50 published cases of selective deposition rightly (44%), where always saying “no selectivity” gets 25."], "members": [{"member": "H₂ [hydrogen]", "note": "C₂H₃O₂* + H₂ → AcOH + H*. One of its bonds parts where no saddle was located, so its saddle is that of another stage. In r²SCAN+rVV10 its products lie 0.76 eV above that top, which can matter more to its rate. The layer is crowded, in that its weakest molecule gains 0.3 eV less than a lone one in r²SCAN+rVV10. Any one molecule's loss can relieve that, so a fast loss may only thin the layer. ", "r²SCAN+rVV10": 0.93, "rev-vdW-DF2": 0.89, "optB88-vdW": 0.96}, {"member": "H₂O [water]", "note": "C₂H₃O₂* + H₂O → AcOH + OH*. In r²SCAN+rVV10 its products lie 1.18 eV above that top, which can matter more to its rate. The face has rearranged under the bound molecule, in that 1 of its Ti–H bonds parted. The binding includes that, and no barrier to it was searched for. The layer is crowded, in that its weakest molecule gains 0.3 eV less than a lone one in r²SCAN+rVV10. Any one molecule's loss can relieve that, so a fast loss may only thin the layer.", "r²SCAN+rVV10": 0.72, "rev-vdW-DF2": 0.68, "optB88-vdW": 0.7}], "agreement": {"margin": 0.03, "all methods": {"on_each_member's_sign": {"agree": 2, "disagree": 0}, "on_each_pair's_order": {"agree": 1, "disagree": 0}}, "rev-vdW-DF2 against r²SCAN+rVV10": {"on_each_member's_sign": {"agree": 2, "disagree": 0}, "on_each_pair's_order": {"agree": 1, "disagree": 0}, "mean_difference": -0.04, "mean_absolute_difference_as_percent_of_the_mean_size": 4.8, "mean_absolute_difference_in_changes_between_members_as_percent_of_their_mean_size": 0.0}, "optB88-vdW against r²SCAN+rVV10": {"on_each_member's_sign": {"agree": 2, "disagree": 0}, "on_each_pair's_order": {"agree": 1, "disagree": 0}, "mean_difference": 0.005, "mean_absolute_difference_as_percent_of_the_mean_size": 3.0, "mean_absolute_difference_in_changes_between_members_as_percent_of_their_mean_size": 23.8}}}, {"quantity": "the fastest reaction's effective free-energy barrier G at 250 °C and 10 Pa, in eV, such that its rate for a site is (kT/h) exp(−G/kT)", "methods_and_checks": ["Each member is the first loss from one small, full layer, of a molecule from its better-held half (or of the nearest pairs, for a disulfide). A molecule's going back as it came is left out of the losses by heat. Which sorts were searched depends on what lies near those molecules, such as a proton of the face's, so a difference between members may be their packings' doing. A lower path, or another reaction altogether, may exist. Plane-wave PAW DFT on slabs in the DFT code. Learned potentials proposed the structures, r²SCAN+rVV10 converged them, and any other method is a single point on those. Energies have no zero-point terms. The fastest of the searched reactions is taken for each member, by transition-state theory at 250 °C and 10 Pa, so its sort can change along the series. No rate can exceed the gas's collisions with a site. A star marks what is bound to the surface, and an amorphous face is one small patch, whose sites may not be typical. A product can fall back until its by-product leaves, or until a further step uses it up, which is assumed to take a second. An H atom that splits off an arriving molecule on a metal is assumed not to return. This method's transition states missed our check against measurements: r²SCAN+rVV10 put 18 of 19, mostly of small molecules on silicon and metals, lower against the gas than experiments do, and was off by 0.38 eV on average (76% of their mean size, or 3.7 decades in a rate at 250 °C), and rev-vdW-DF2 by 0.30 eV (59%). A second check judged r²SCAN+rVV10's mean errors by pass marks that we fixed beforehand. Its measurements are mostly of small molecules, and its desorptions mostly of weakly bound ones, near 200 K. The 55 free-energy barriers to desorption from metals were 22% off, mostly too high, which passes, but is no better than guessing one value for all (rev-vdW-DF2 was 30% off, mostly too low, and misses). Without Au and Ag r²SCAN+rVV10's error is 32%, which would miss. The 31 on bare oxides and graphite were 18% off, which passes (rev-vdW-DF2 was 29% off, and misses). The 20 prefactors of desorption were 1.5 decades off, mostly too high, which only just passes, but is no better than guessing one value for all. The 16 free-energy barriers to a first reaction on metals were 26% off, mostly too low, which misses (rev-vdW-DF2 was 26% off, mostly too low, and misses). The 14 free-energy barriers to a layer's decomposition on metals were 51% off, mostly too high, which misses, and is no better than guessing one value for all (rev-vdW-DF2 was 50% off, and misses). The worst was four times too high, in a perfect layer that left its fragments no free site, and 3 more layers gave no value. The 10 chances that a precursor reacts at a collision were 4.2 decades off, too high in 8, which misses, and is no better than guessing one value for all (rev-vdW-DF2 was 4.0 decades off, too high in 8, and misses). About half of those references are our estimates from the dose that saturates a face, whereas the calculation is for its best site. The 12 chances that H₂ or CH₄ reacts at a collision with a metal were 1.6 decades off, too high in 12, which passes (rev-vdW-DF2 was 1.0 decades off, too high in 10, and passes). The 43 full layers' densities were 27% off, which misses. On metals the outcome was right for 42 of 43 molecules that react on heating, and 18 of 27 that leave whole, which misses. Another 5 of its slowest cases hadn't ended. No rate was checked for a precursor of Mo, Ru or Hf, on a native oxide, or for any precursor on a layer. These are calculated steps on ideal slabs, and no forecast of whether or where a film grows, even where the methods agree. A rule that we built on such steps called 22 of 50 published cases of selective deposition rightly (44%), where always saying “no selectivity” gets 25."], "members": [{"member": "H₂ [hydrogen]", "note": "C₂H₃O₂* + H₂ → AcOH + H*. One of its bonds parts where no saddle was located, so its saddle is that of another stage. In r²SCAN+rVV10 its products lie 0.76 eV above that top, which can matter more to its rate. In r²SCAN+rVV10 that rate is 10^-6.9 s⁻¹. The layer is crowded, in that its weakest molecule gains 0.3 eV less than a lone one in r²SCAN+rVV10. Any one molecule's loss can relieve that, so a fast loss may only thin the layer. ", "r²SCAN+rVV10": 2.06, "rev-vdW-DF2": 1.96, "optB88-vdW": 2.11}, {"member": "H₂O [water]", "note": "C₂H₃O₂* + H₂O → AcOH + OH*. In r²SCAN+rVV10 its products lie 1.18 eV above that top, which can matter more to its rate. In r²SCAN+rVV10 that rate is 10^-4.3 s⁻¹. The face has rearranged under the bound molecule, in that 1 of its Ti–H bonds parted. The binding includes that, and no barrier to it was searched for. The layer is crowded, in that its weakest molecule gains 0.3 eV less than a lone one in r²SCAN+rVV10. Any one molecule's loss can relieve that, so a fast loss may only thin the layer.", "r²SCAN+rVV10": 1.8, "rev-vdW-DF2": 1.8, "optB88-vdW": 1.87}], "agreement": {"margin": 0.05, "all methods": {"on_each_member's_sign": {"agree": 2, "disagree": 0}, "on_each_pair's_order": {"agree": 1, "disagree": 0}}, "rev-vdW-DF2 against r²SCAN+rVV10": {"on_each_member's_sign": {"agree": 2, "disagree": 0}, "on_each_pair's_order": {"agree": 1, "disagree": 0}, "mean_difference": -0.05, "mean_absolute_difference_as_percent_of_the_mean_size": 2.6, "mean_absolute_difference_in_changes_between_members_as_percent_of_their_mean_size": 38.5}, "optB88-vdW against r²SCAN+rVV10": {"on_each_member's_sign": {"agree": 2, "disagree": 0}, "on_each_pair's_order": {"agree": 1, "disagree": 0}, "mean_difference": 0.06, "mean_absolute_difference_as_percent_of_the_mean_size": 3.1, "mean_absolute_difference_in_changes_between_members_as_percent_of_their_mean_size": 7.7}}}]}